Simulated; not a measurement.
{"formula": "RbHgV2Br8", "space_group": "C2/m", "property": "magnetic ground state among collinear orders", "method": {"name": "r²SCAN+U+rVV10 (U = 1 eV on V)", "program": "dft", "known_error": "On oxides and halides with a U in our tests, it told rightly whether a magnet has a net moment or is an antiferromagnet in 158 of 184, missed measured ordered moments by 0.3 μB on average, and gave an order to 10 of 11 that really have none. Its competing phases and elements may have used any of our builds. Put on one zero, their energies agreed within 0.13 meV per atom in nine of ten, but about one magnetic run in fifty ended in another state."}, "notes": ["The moments are spins alone, and a site's is that within a sphere whose radius is about 0.4 of its atom's shortest bond.", "A label such as Br2 counts that element's sites, in the structure's order.", "The values with spin–orbit coupling rest on a further run, with no atom moved and the spins started along c. All the others leave it out.", "In our tests on five chlorides and bromides, the gap in r²SCAN with a U was up to 1.5 eV too narrow."], "caution": "Some of these results are doubtful; see the notes after them.", "structure": {"cell": {"a": 13.467, "b": 7.422, "c": 8.468, "beta": 107.8}, "sites": [["Rb", "2a", 0, 0, 0], ["Hg", "2d", 0, 0.5, 0.5], ["V", "4i", 0.2109, 0, 0.6921], ["Br", "4i", 0.1614, 0, 0.3995], ["Br", "4i", 0.3957, 0, 0.8013], ["Br", "8j", 0.138, 0.2548, 0.787]], "relaxed_in": "r²SCAN+U+rVV10 (U = 1 eV on V)", "starting_structure": "a calculated one from the Alexandria database"}, "values": {"magnetic_order": "antiferromagnetic", "kind_of_order_is_decided_in_this_method": false, "net_moment_μB_per_formula_unit": 0.0, "site_moments_μB": {"Hg": [0.35, -0.35], "V": [1.71, -1.71], "Br2": [0.05, -0.05], "Br3": [0.05, -0.05]}, "with_spin_orbit": {"sizes_of_spin_moments_μB": {"Hg": 0.35, "V": 1.71}}, "without_it_on_the_same_k_points": {"sizes_of_spin_moments_μB": {"Hg": 0.35, "V": 1.71}}, "list_of_orders": [{"order": "the ground state's order (spins opposed in none of the V–V pairs at 5.25 Å, none at 5.61 Å and all at 6.23 Å)", "energy_meV_per_magnetic_atom": -2.9}, {"order": "parallel spins", "energy_meV_per_magnetic_atom": 0}, {"order": "spins opposed in all of the V–V pairs at 5.25 Å, none at 5.61 Å and all at 6.23 Å", "energy_meV_per_magnetic_atom": 2.1}, {"order": "spins opposed in 1/4 of the V–V pairs at 5.25 Å, half at 5.61 Å and 1/4 at 6.23 Å", "energy_meV_per_magnetic_atom": 2.4}]}, "ground_state": {"method": "r²SCAN+U+rVV10", "program": "dft", "energy_above_hull_meV_per_atom": 174}, "notes_on_the_results": {"notes": ["By their coarse meshes of k-points, the list's energies can be several meV off.", "The crystal's relaxation began in space group R-3 with 12 atoms in the primitive cell, and didn't keep that symmetry.", "The magnetic order is undecided, since the lowest states are too close to rank with confidence. One of them has a net moment of 3.0 μB per formula unit, and the values are for another. Spins are parallel out to 5.62 Å, and opposed in all of the V–V pairs at 6.22 Å and in none at 7.42 Å. The spins form (001) layers 3.1 to 5.0 Å apart, two up and two down.", "This is the lowest state found from 18 collinear starts. The list's distances and energies, per V, are from rougher runs with fewer k-points, on the structure relaxed from parallel spins. With the two compared states relaxed and with the full k-points, this state lies 3.5 meV per V below parallel spins. The list leaves out further states, from +2.4 up.", "The electrons with a U may settle in several states, and this is the lowest that a search found in this cell."]}}